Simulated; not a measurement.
{"material": "amorphous Si₅₂B₄₈ oxynitride with 10% N", "family": "silicate glasses and oxynitrides", "design": {"base": "Si", "second": "B", "second_percent": 48, "third": null, "third_percent": 0, "fourth": null, "fourth_percent": 0, "nitrogen": 10}, "nominal_atomic_percent": {"B": 17.94, "N": 6.26, "O": 56.37, "Si": 19.43}, "method": "One cell of this glass, which learned potentials quenched from the melt and DFT then relaxed. One cell's values scatter about the glass's. Springs kept the hot anions from pairing. So fast a quench leaves more disorder than a real glass has, and the composition may really crystallise or unmix. VASP then calculated the cells in r²SCAN+rVV10 at one k-point, without spin. A cell counts as relaxed if no force is over 0.15 eV/Å. A learned potential proposes how the ions follow a strain or a field, and directions in which it slides are pinned. That can leave one cell's modulus a fifth too high. The moduli are Voigt's averages, an upper bound. Neighbours are counted within 1.32 times the cation's usual distance to its three nearest anions, and their means are over the cations. The mean bond length averages each kind of bond's median. The formation energy is from the elements' crystals and molecules, whose runs had their own cutoff and k-meshes, with no correction. The electrons' responses are plain r²SCAN's. The spectrum is of independent electrons on a finer mesh, with the empty bands raised by HSE06's shift. Tauc's line is fitted where α is 30,000 to 200,000 per cm, and no gap is given where it ends well below the cells' lowest transitions. The index is at 633 nm, from ε∞ in a finite field, with that spectrum's dispersion.", "check_against_measurements": {"summary": "Against measurements on dense films and bulk glasses of oxides and oxynitrides, this method's mean error, and its root-mean-square error in a change, were: density 1% low and 5% (45 cases); Young's modulus 18% low and 21% (29 cases); index 1% high and 3% (34 cases); dielectric constant κ 3% low and 37% (76 cases); Tauc gap 13% low and 23% (31 cases, and 1 with no value). Over amorphous materials of all sorts, they were 1% high and 2% for 50 bond lengths, and 1% high and 13% for 53 coordination numbers. No formation energy or thermal conductivity was compared.", "properties": {"density": {"bar": "met", "least_change_taken_as_resolved": "12%"}, "Young's modulus": {"bar": "missed, with an error in a change of 21% (23% among films), against a bar of 11% and 64% for predicting no change", "least_change_taken_as_resolved": "26%"}, "refractive index": {"bar": "missed, with an error in a change of 4.1% among films, against a bar of 3.5% and 19% for predicting no change", "least_change_taken_as_resolved": "7%"}, "dielectric constant κ": {"bar": "missed, with an error in a change of 37% (45% among films), against a bar of 15% and 90% for predicting no change", "least_change_taken_as_resolved": "57%"}, "Tauc gap": {"bar": "missed, with an error in a change of 23%, against a bar of 9% and 39% for predicting no change", "least_change_taken_as_resolved": "26%"}, "mean bond length": {"bar": "missed, with an error in a change of 2.7% among films, against a bar of 2% and 22% for predicting no change", "least_change_taken_as_resolved": "4%"}, "mean coordination number": {"bar": "missed, with an error in a change of 13% (15% among films), against a bar of 10% and 69% for predicting no change", "least_change_taken_as_resolved": "17%"}}}, "caution": "Some of these results are doubtful; see the notes after them.", "atoms_in_the_cell": {"B": 18, "N": 6, "O": 56, "Si": 19}, "density_g_per_cm3": 1.956, "mean_coordination": 3.486, "mean_bond_length_angstrom": 1.531, "formation_energy_ev_per_atom": -2.552, "static_dielectric_constant": 3.488, "refractive_index": 1.465, "tauc_gap_ev": 6.794, "electronic_dielectric_constant": 2.122, "hse06_gap_between_levels_at_gamma_ev": 6.395, "failures": ["It gave no elastic constants. They came out unstable, which this method's noise can cause."], "structure_from_the_learned_potential": {"cubic_cell_side_angstrom": 11.274, "positions_angstrom": {"B": [[4.995, 2.431, 5.62], [1.84, 10.276, 0.583], [7.546, 5.333, 2.724], [5.696, 10.204, 10.734], [8.763, 0.544, 6.754], [8.437, 1.191, 2.776], [3.704, 10.722, 6.215], [6.948, 1.957, 6.708], [3.404, 1.633, 7.008], [10.986, 7.155, 11.185], [2.921, 1.222, 0.642], [0.915, 2.207, 1.757], [5.197, 7.656, 10.714], [3.196, 6.49, 10.809], [1.023, 5.803, 6.617], [7.649, 5.704, 5.139], [8.381, 7.51, 3.789], [1.126, 5.32, 10.728]], "N": [[3.748, 2.858, 6.27], [0.48, 6.505, 10.162], [3.002, 7.01, 9.43], [0.672, 8.9, 8.816], [7.626, 6.261, 3.742], [1.117, 7.056, 7.293]], "O": [[8.721, 4.933, 5.462], [5.328, 10.322, 3.528], [5.258, 7.868, 4.641], [8.38, 10.597, 6.264], [6.196, 2.924, 6.082], [7.429, 4.435, 1.911], [9.926, 10.531, 9.793], [9.124, 3.418, 11.044], [10.831, 1.841, 9.804], [2.049, 2.176, 1.003], [0.234, 0.71, 5.123], [9.404, 7.736, 2.921], [9.684, 0.698, 7.732], [0.8, 7.496, 3.058], [6.673, 6.033, 6.003], [4.196, 5.46, 5.471], [1.274, 10.078, 3.518], [0.93, 9.635, 6.158], [8.321, 1.436, 1.442], [9.633, 1.341, 3.399], [5.034, 1.371, 4.75], [6.46, 2.484, 0.006], [7.387, 0.705, 3.524], [4.811, 10.576, 7.001], [0.974, 10.602, 10.871], [5.243, 1.456, 2.226], [9.952, 8.503, 6.804], [5.407, 10.642, 9.468], [6.015, 11.111, 0.415], [1.953, 4.802, 6.738], [0.953, 2.072, 3.1], [8.13, 8.314, 4.87], [5.64, 8.882, 11.091], [0.525, 4.122, 10.638], [10.588, 8.454, 11.13], [4.274, 5.041, 8.052], [10.729, 6.409, 1.042], [4.687, 7.423, 7.137], [5.599, 7.034, 9.551], [10.463, 5.381, 3.414], [10.658, 3.208, 4.921], [11.177, 5.608, 5.877], [1.743, 9.031, 1.146], [2.773, 11.166, 1.002], [4.029, 1.599, 11.22], [4.266, 6.979, 0.227], [3.913, 1.387, 8.274], [2.895, 0.56, 6.315], [11.002, 2.43, 1.152], [2.374, 5.502, 0.02], [8.186, 1.689, 6.252], [3.332, 8.472, 3.099], [8.308, 1.205, 10.054], [10.194, 9.83, 4.538], [6.475, 1.185, 7.759], [3.462, 9.792, 5.271]], "Si": [[9.69, 0.779, 9.34], [3.554, 4.519, 6.662], [0.27, 8.566, 7.177], [10.25, 4.752, 4.899], [10.7, 2.999, 10.941], [0.405, 10.406, 4.836], [5.202, 6.719, 5.764], [5.77, 0.616, 3.497], [10.973, 1.854, 4.114], [4.388, 9.135, 4.126], [10.686, 6.774, 2.613], [5.17, 0.33, 8.211], [5.47, 1.365, 0.628], [1.791, 8.749, 2.741], [9.143, 9.32, 5.641], [1.395, 7.327, 8.969], [8.053, 2.212, 0.045], [11.176, 9.61, 10.139], [4.407, 6.615, 8.512]]}}, "structure_relaxed_by_dft": {"cubic_cell_side_angstrom": 11.319, "positions_angstrom": {"B": [[5.013, 2.442, 5.611], [1.84, 10.326, 0.59], [7.641, 5.293, 2.801], [5.693, 10.271, 10.761], [8.776, 0.544, 6.772], [8.46, 1.163, 2.796], [3.72, 10.764, 6.234], [6.959, 1.972, 6.697], [3.401, 1.644, 7.0], [11.048, 7.202, 11.213], [2.93, 1.24, 0.665], [0.913, 2.22, 1.787], [5.198, 7.701, 10.729], [3.206, 6.496, 10.833], [1.065, 5.826, 6.633], [7.702, 5.751, 5.175], [8.411, 7.528, 3.791], [1.116, 5.347, 10.774]], "N": [[3.775, 2.871, 6.275], [0.49, 6.537, 10.196], [3.012, 6.993, 9.443], [0.677, 8.92, 8.837], [7.66, 6.28, 3.768], [1.127, 7.087, 7.305]], "O": [[8.795, 5.01, 5.507], [5.331, 10.343, 3.552], [5.269, 7.885, 4.66], [8.442, 10.62, 6.298], [6.215, 2.947, 6.069], [7.577, 4.322, 2.068], [10.001, 10.594, 9.796], [9.147, 3.414, 11.12], [10.854, 1.863, 9.85], [2.064, 2.188, 1.058], [0.198, 0.719, 5.16], [9.423, 7.756, 2.902], [9.661, 0.757, 7.774], [0.777, 7.569, 3.094], [6.724, 6.088, 6.038], [4.251, 5.461, 5.492], [1.289, 10.146, 3.553], [0.933, 9.688, 6.186], [8.362, 1.398, 1.456], [9.649, 1.329, 3.431], [5.068, 1.352, 4.78], [6.492, 2.485, 0.05], [7.398, 0.673, 3.527], [4.825, 10.638, 7.029], [0.997, 10.63, 10.894], [5.246, 1.433, 2.248], [10.013, 8.522, 6.807], [5.403, 10.751, 9.51], [6.027, 11.16, 0.414], [2.007, 4.839, 6.8], [0.919, 2.082, 3.133], [8.182, 8.344, 4.875], [5.606, 8.946, 11.089], [0.491, 4.156, 10.703], [10.642, 8.502, 11.146], [4.338, 5.049, 8.074], [10.817, 6.467, 1.045], [4.699, 7.438, 7.156], [5.616, 7.07, 9.574], [10.513, 5.428, 3.425], [10.653, 3.228, 4.924], [11.294, 5.613, 5.856], [1.733, 9.091, 1.178], [2.768, 11.225, 1.007], [4.044, 1.611, 11.289], [4.277, 7.003, 0.199], [3.906, 1.4, 8.272], [2.905, 0.561, 6.306], [11.051, 2.429, 1.155], [2.373, 5.52, 0.014], [8.182, 1.661, 6.224], [3.324, 8.507, 3.129], [8.336, 1.196, 10.124], [10.248, 9.861, 4.551], [6.481, 1.217, 7.765], [3.485, 9.806, 5.312]], "Si": [[9.713, 0.799, 9.38], [3.601, 4.528, 6.689], [0.283, 8.596, 7.195], [10.309, 4.79, 4.912], [10.729, 3.014, 10.999], [0.403, 10.463, 4.865], [5.237, 6.737, 5.787], [5.781, 0.592, 3.519], [10.979, 1.862, 4.144], [4.397, 9.153, 4.154], [10.729, 6.82, 2.616], [5.18, 0.361, 8.232], [5.485, 1.369, 0.649], [1.784, 8.807, 2.772], [9.194, 9.345, 5.654], [1.405, 7.343, 8.987], [8.086, 2.199, 0.078], [11.234, 9.655, 10.154], [4.433, 6.626, 8.534]]}}, "notes_on_the_results": {"known_limit": "Over the 6 cells of amorphous Si₅₂B₄₈ oxynitride with 10% N, 11 of the 107 B atoms have only two neighbours. The learned potential's fast quench often leaves such atoms, so boron's coordination here, and the properties that depend on it, needn't be a real glass's."}, "run_times": ["melt and quench on the learned potential PET-MAD-S 1.6 (with VASP's single points, to correct its pressure), 5 runs (99 atoms): 5,879 to 7,565 s each on 4 vCPUs (AMD EPYC).", "r²SCAN+rVV10 relaxation in VASP, 6 runs (99 atoms): 310 to 916 s each on 16 vCPUs (AMD EPYC, Intel Xeon).", "r²SCAN response to a field in VASP, 4 runs (99 atoms): 1,135 to 1,416 s each on 16 vCPUs (AMD EPYC).", "r²SCAN+rVV10 force constants in VASP, 4 runs (99 atoms): 472 to 605 s each on 16 vCPUs (AMD EPYC, Intel Xeon).", "r²SCAN+rVV10 elastic constants in VASP, 5 runs (99 atoms): 408 to 1,152 s each on 16 vCPUs (AMD EPYC, Intel Xeon).", "HSE06 levels in VASP, 4 runs (99 atoms): 105 to 149 s each on 16 vCPUs (AMD EPYC, Intel Xeon).", "r²SCAN optical spectrum in VASP, 4 runs (99 atoms): 185 to 406 s each on 16 vCPUs (AMD EPYC, Intel Xeon).", "r²SCAN response to a field in VASP (again, by damped steps, as the Born charges had missed their sum rule), 3 runs (99 atoms): 1,149 to 2,005 s each on 16 vCPUs (AMD EPYC, Intel Xeon).", "melt and quench on the learned potential PET-MAD-S 1.6 (99 atoms): 4,708 s on 4 vCPUs (AMD EPYC).", "r²SCAN+rVV10 elastic constants in VASP, with no result: 912 s on 16 vCPUs (AMD EPYC)."]}